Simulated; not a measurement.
{"formula": "PbMgFe2O6", "space_group": "R3", "property": "refractive index and optical absorption", "method": {"name": "r²SCAN+U by independent particles, moved to HSE06's gap, without excitons, local fields, phonons or spin–orbit coupling", "program": "dft", "known_error": "We have no test on magnets, and in our tests on 54 other crystals with direct gaps over 1.2 eV, it missed the refractive index measured below the gap by 3% on average."}, "notes": ["In a magnet one shift for all transitions is crude, and those within an ion's own shell, which colour many such crystals, are missing. If p, d or f levels of Pb form a band edge, spin–orbit coupling mixes them, which can brighten a weak or forbidden transition, though not one that parity forbids, and can shrink the spread between polarisations.", "The onsets share the error of HSE06's gap. In our tests on 44 magnetic insulators of 3d metals, HSE06 missed the measured gap, mostly an edge of absorption, by 0.7 eV on average, and was usually too wide.", "Coordinates of k are in the reciprocal axes of the conventional cell.", "The remaining notes are on the crystal's structure and ground state.", "In our tests on oxides, the gap in r²SCAN with a U missed measured ones by 0.5 eV on average, and was about as often too wide as too narrow.", "r²SCAN+U can choose the wrong magnetic order, or give one to a crystal that really has none."], "values": {"refractive_index_at_long_wavelengths": 2.28, "electronic_permittivity": 5.19, "refractive_index_at_589_nm": 2.42, "refractive_index_at_589_nm_by_polarisation": {"across c": 2.46, "along c": 2.34}, "birefringence_at_long_wavelengths": 0.094, "birefringence_at_589_nm": 0.117, "abbe_number": null, "onset_of_direct_absorption_at_1_per_μm_eV": 2.78, "onset_above_band_gap_eV": 0.31, "onset_of_direct_absorption_at_10_per_μm_eV": 3.29, "direct_absorption_at_589_nm_per_μm": 0, "efficiency_of_an_ideal_solar_cell_0.5_μm_thick_by_direct_absorption_percent": 6.5}, "structure": {"cell": {"a": 5.244, "c": 13.992}, "sites": [["Pb", "3a", 0, 0, 0], ["Mg", "3a", 0, 0, 0.4943], ["Fe", "3a", 0, 0, 0.2802], ["Fe", "3a", 0, 0, 0.7882], ["O", "9b", 0.019, 0.6455, 0.552], ["O", "9b", 0.0236, 0.3891, 0.0544]], "relaxed_in": "r²SCAN+U (U = 2.5 eV on Fe)", "starting_structure": "a calculated one from the Alexandria database"}, "ground_state": {"method": "r²SCAN+U", "program": "dft", "energy_above_hull_meV_per_atom": 35, "magnetic_order": "ferrimagnetic"}, "notes_on_the_results": {"notes": ["Every transition is moved up by 0.92 eV, which makes the least direct gap 2.70 eV, as in HSE06. The band gap in HSE06 is 2.46 eV, and without phonons nothing is absorbed between the two.", "The transition across r²SCAN+U's least direct gap, at a point near k = (0, 0, 0.16), is weak: its Kane energy 2|p|²/m is 0.48 eV, as a mean over polarisations (0.72 across c and 0.00 along c). The first transition at that point whose mean Kane energy is 1 eV or more lies 0.51 eV higher.", "Some polarisation reaches 1 per μm at 2.74 eV, and at 3.06 eV all of them do, a spread of 0.32 eV. By axis, it is first reached at 2.74 eV across c and 3.06 eV along c.", "Up to 10 eV, the mean ε₂, smoothed by 0.1 eV, has 5 peaks, of which the lowest in energy and the most prominent are 5.8 at 4.4 eV, 7.1 at 5.1 eV, 6.4 at 5.9 eV and 3.4 at 9.6 eV.", "The mean index rises by 0.1465 from 656 to 486 nm, for an Abbe number of 9.7, which doesn't count, since the crystal absorbs at or near those wavelengths.", "Sunlight (AM1.5G) offers 6.6 mA/cm² above the band gap of 2.46 eV, of which a film 500 nm thick on a mirror, with no reflection at its front, absorbs 3.3 by direct transitions. With only the radiative loss of a perfect absorber with that gap, a film's efficiency would be 6.5%.", "The remaining notes are on the crystal's structure and ground state.", "Its opposed Fe moments are equal, as in an antiferromagnet, and it counts as ferrimagnetic only because no symmetry relates their sites."]}, "run_times": {"this_property": ["HSE06 single point with band energies (10 atoms, 4×4×4 k-mesh, bands at 2 k-points, spin-polarised): 32 s on 16 vCPUs (Intel Xeon).", "r²SCAN+U single point with independent-particle optics (10 atoms, 7×7×7 k-mesh, 83 bands, k·p interpolation between the k-points, spin-polarised): 2.1 min on 4 vCPUs (Intel Xeon).", "r²SCAN+U single point with independent-particle optics (10 atoms, 7×7×7 k-mesh, 1 k-point for the optics, 25 empty bands, spin-polarised): 97 s on 4 vCPUs (Intel Xeon).", "Together these used 23 vCPU-minutes."]}}